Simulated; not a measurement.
{"series": "XPS lines: A vacancy of O, in a stack of amorphous HfO₂ between Ru(0001) electrodes, by its depth", "what_changes": "its depth. The atom with the hole differs too, as each member says", "about": "These values are gathered from the members' own records, and the series may have further members that aren't given here. A pair of members is compared in the methods that have both. The methods disagree on it if two put it in opposite orders, each by more than any stated margin, and it's otherwise too close to tell if one is within that margin. Signs are counted likewise. A percentage is null where the mean size is within the margin. Agreement between methods doesn't show that they're right.", "quantities": [{"quantity": "the change that the defect makes in an atom's O 1s binding energy, in eV", "methods_and_checks": ["XPS binding energies by ΔSCF in VASP 6.6.1, with plane waves to 420 eV and PAW potentials, in the meta-GGA r²SCAN, the meta-GGA LAK and the GGA PBEsol, each self-consistent. A binding energy is the total energy with one core electron taken from one atom, less the ground state's, with the atoms held. The valence electrons relax about the hole. The hole is spherical and has no spin, and the other core electrons are frozen, so there are no multiplets, spin–orbit splittings, satellites or widths. The structures were relaxed beforehand in our DFT code's r²SCAN. The runs have the one k-point (¼, ¼, 0), 0.2 eV of Gaussian smearing and no spin. The electron goes to the Fermi level, so the cell stays neutral. The hole's periodic images are removed by this study's own model of a Gaussian charge between grounded plates, with the oxide's calculated optical permittivity. The metal's electrons screen the hole, partly on its own atom, whose gain is counted in the bands within about 1 eV of the Fermi level. Holes are made only in the metal and within about 5.5 Å of it, since in so small a cell a further one and its images can pull the oxide's conduction band down to the Fermi level. The defect has the lowest form that a search found near its site, from starts that were built by rule or proposed by learned potentials. It's named as it was built, and its bonds show what it became. Only a few of the added and near atoms have a hole. Most near ones were picked for a bond to an added atom or for the largest change of their potential in our DFT code, so they aren't typical. The Fermi level sets its charge. Its own images are removed by that model too, with the static permittivity and a charge that is fitted to the far atoms' levels. Each binding energy is calculated as a difference from the same line in a gas, and put on an absolute scale by the measured O 1s at 539.9 eV in H₂O (as given in Huang, J. Chem. Theory Comput., 20, 7990, 2024). A shift uses no measured value. Against measurements, this study's HSE06 values (r²SCAN's at metals) were off on average by 0.32 eV (28.4%) in 55 shifts of atoms at interfaces or defects (with the right sign in 50 of the 51 of 0.3 eV or more), 0.33 eV (12.1%) in 16 shifts between layers (with the right sign in 16 of the 16 of 0.3 eV or more) and 0.42 eV (42% of a typical shift of 1 eV) in 38 lines counted from another element's or from a metal's Fermi level. Our marks are 25% with nine right signs in ten for each of the first two groups, and 0.5 eV for the third. By those, the first misses. Without GeO₂'s values, whose miss led us to change Ge's PAW file, the first group was 0.29 eV (26.6%) off, and the first misses. 49 more measured values have no calculated one. A measured peak's assignment to a bonding is itself often inferred, and some were measured on another shell, as Ga's and Ge's 3d. Of the shifts in the first two groups, O's 12 were 0.50 eV (32.1%) off. As a test of the frozen core, HSE06's shifts between gas molecules were set against all-electron ΔSCF in PySCF: O 1s was, on average over 15 shifts, 0.02 eV (1%) off. Each value is one atom's, in one small model, and atoms of one bonding differ by a few tenths of an eV in a glass. The core is frozen but for the hole."], "members": [{"member": "a vacancy of O (built at O120), 2.2 Å into the amorphous HfO₂ from the electrode's outer plane at interface 1: O111, 1.6 Å from the defect's centre, with bonds to three Hf", "note": "With the defect, 8 bonds beyond the defect's own atoms have formed or broken, so the changes include a rearrangement of the stack.", "r²SCAN": -0.31, "LAK": -0.3, "PBEsol": -0.3}, {"member": "a vacancy of O (built at O120), 2.2 Å into the amorphous HfO₂ from the electrode's outer plane at interface 1: O165, 2.1 Å from the defect's centre, with bonds to four Hf", "note": "With the defect, 8 bonds beyond the defect's own atoms have formed or broken, so the changes include a rearrangement of the stack.", "r²SCAN": 0.33, "LAK": 0.34, "PBEsol": 0.29}, {"member": "a vacancy of O (built at O168), 3.3 Å into the amorphous HfO₂ from the electrode's outer plane at interface 1: O191, 2.2 Å from the defect's centre, with bonds to four Hf", "r²SCAN": 0.34, "LAK": 0.36, "PBEsol": 0.28}], "agreement": {"margin": 0.1, "all methods": {"on_each_member's_sign": {"agree": 3, "disagree": 0}, "on_each_pair's_order": {"agree": 2, "disagree": 0, "too_close_to_tell": 1}}, "LAK against r²SCAN": {"on_each_member's_sign": {"agree": 3, "disagree": 0}, "on_each_pair's_order": {"agree": 2, "disagree": 0, "too_close_to_tell": 1}, "mean_difference": 0.0133, "mean_absolute_difference_as_percent_of_the_mean_size": 4.1, "mean_absolute_difference_in_changes_between_members_as_percent_of_their_mean_size": 1.5}, "PBEsol against r²SCAN": {"on_each_member's_sign": {"agree": 3, "disagree": 0}, "on_each_pair's_order": {"agree": 2, "disagree": 0, "too_close_to_tell": 1}, "mean_difference": -0.03, "mean_absolute_difference_as_percent_of_the_mean_size": 11.2, "mean_absolute_difference_in_changes_between_members_as_percent_of_their_mean_size": 10.8}}}]}